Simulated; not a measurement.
{"formula": "Y3MgAl", "space_group": "Cmcm", "property": "relaxed structure and formation energy", "method": {"name": "r²SCAN", "program": "dft", "known_error": "On alloys and other crystals with few anions or none in our tests, it missed measured formation enthalpies by 0.05 eV per atom and volumes by 1.5% on average. Its competing phases and elements may have used one too. Put on one zero, their energies agreed within 0.13 meV per atom in nine of ten, but about one magnetic run in fifty ended in another state."}, "notes": ["A learned potential took the relaxation's first steps, and DFT finished it. No distortion of lower symmetry was looked for, except any that an order of spins or orbitals brings, so the crystal may be unstable against one.", "The hull is built from a list of measured and predicted phases of these elements, in the same method. Most of those were relaxed by a learned potential and then loosely by DFT, which in a few left the potential's cell as it was.", "In our tests the cohesive energies of 22 transition metals missed by 0.4 eV per atom on average, and a compound carries its elements' errors in proportion.", "The states at the Fermi level are averaged over about 0.1 eV.", "A label such as Y1 counts that element's sites, in the structure's order.", "The formation energy is relative to hcp Y (ferromagnetic in r²SCAN, unlike the real metal; the moments lower that metal by about 40 meV per Y atom), hcp Mg and fcc Al.", "Our list of phases has no other structure of this formula, so none was compared.", "r²SCAN can give a metal moments that are too large, or that the real one lacks, and can choose the wrong order."], "structure": {"cell": {"a": 5.183, "b": 19.954, "c": 5.215}, "sites": [["Y", "4c", 0, 0.0628, 0.25], ["Y", "4c", 0, 0.25, 0.25], ["Y", "4c", 0, 0.4372, 0.25], ["Mg", "4c", 0, 0.8429, 0.25], ["Al", "4c", 0, 0.6591, 0.25]], "relaxed_in": "r²SCAN", "before_relaxation": {"source": "a calculated one from the Alexandria database", "space_group": "Cmcm", "cell": {"a": 5.153, "b": 20.284, "c": 5.149}, "sites": [["Y", "4c", 0, 0.0635, 0.25], ["Y", "4c", 0, 0.2494, 0.25], ["Y", "4c", 0, 0.435, 0.25], ["Mg", "4c", 0, 0.8423, 0.25], ["Al", "4c", 0, 0.6596, 0.25]]}}, "values": {"formation_energy_eV_per_atom": -0.242, "energy_above_hull_meV_per_atom": 13, "cohesive_energy_eV_per_atom": 3.77, "band_gap_eV": 0.0, "states_at_fermi_level_per_eV_per_atom": 0.58, "unenhanced_sommerfeld_coefficient_mJ_per_K2_per_mol_of_atoms": 1.38, "density_g_per_cm3": 3.92, "volume_Å3_per_atom": 26.97, "magnetic_order": "antiferromagnetic", "kind_of_order_is_decided_in_this_method": true, "net_moment_μB_per_formula_unit": 0.0, "dimensions_of_bonding": 3, "is_polar": false, "nearest_neighbours_Å": {"Y–Al": 3.16, "Y–Mg": 3.19}, "neighbours": {"Y1": "2 Mg at 3.22 Å, 2 Al at 3.23 Å and 9 Y at 3.61 to 3.73 Å", "Y2": "4 Al (2 at 3.16 and 2 at 3.18 Å), 4 Mg (2 at 3.19 and 2 at 3.20 Å) and 6 Y (4 at 3.68 and 2 at 3.73 Å)", "Y3": "2 Mg at 3.20 Å, 2 Al at 3.24 Å and 9 Y at 3.61 to 3.73 Å", "Mg": "8 Y (2 at 3.19, 4 at 3.20 and 2 at 3.22 Å)", "Al": "8 Y at 3.16 to 3.24 Å"}, "shortest_distances_of_other_pairs_Å": {"Mg–Al": 3.67}, "lowest_mixture_of_other_formulas": [{"formula": "Y2MgAl", "space_group": "Fm-3m", "share_of_atoms": 0.8, "formation_energy_eV_per_atom": -0.319, "structure_is_from": "the Materials Project"}, {"formula": "Y", "share_of_atoms": 0.2}], "energy_above_that_mixture_meV_per_atom": 13}, "notes_on_the_results": {"notes": ["The relaxed crystal is itself among the listed phases, one from Alexandria."]}, "run_times": {"relaxation_and_ground_state": ["The learned potential PET-MAD, first guess at the structure, which DFT may not use (10 atoms): 18 s on 4 vCPUs (AMD EPYC).", "r²SCAN single point, 3 runs (10 atoms): from 12 s (189 k-points, light settings) to 29 s (48 k-points, spin-polarised) on 4 vCPUs (AMD EPYC), summing to 69 s.", "r²SCAN single point, 19 runs (spin-polarised): from 11 s (10 atoms, 189 k-points, light settings) to 56 s (40 atoms, 48 k-points, light settings) on 16 vCPUs, summing to 7.4 min.", "r²SCAN relaxation, 2 runs (spin-polarised, 5 steps): 24 s (10 atoms, 144 k-points) and 37 s (20 atoms, 72 k-points) on 16 vCPUs (AMD EPYC).", "r²SCAN single point, 6 runs (spin-polarised, light settings): from 34 s (10 atoms, 189 k-points) to 76 s (20 atoms, 100 k-points) on 16 vCPUs (AMD EPYC), summing to 4.8 min.", "r²SCAN single point with band energies (20 atoms, 168 k-points, bands at 137 k-points, spin-polarised): 87 s on 16 vCPUs (AMD EPYC).", "Together these used 4.0 vCPU-hours."]}}